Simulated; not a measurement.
{"formula": "Mn3Rh4Si", "space_group": "I4/mmm", "property": "optical response and colour of a metal", "method": {"name": "r²SCAN", "program": "dft", "known_error": "In our tests on 21 metals, its reflectance near 633 nm missed the measured one by 4 percentage points in the median, but by 19 to 28 in copper, TiN and AuAl₂, and in an earlier test by 38 in VN."}, "notes": ["The spectrum is that of independent particles, without local fields or spin–orbit coupling. The free electrons' damping isn't calculated, but taken as 0.1 eV. The transitions between bands are smeared by 0.1 eV, and their lifetimes, which would smooth peaks and dips, are left out.", "A reflectance is a flat surface's at normal incidence, and the colour is that of its mirror reflection in daylight. They and ε are means over polarisations. The film is free-standing and has that mean ε, and the sunlight is AM1.5G. The sphere is far smaller than the wavelength, and a value for a range is a mean over photon energy.", "These are the figures of the magnetic order that is given, and can change much with that order. The plasma energy and colour can be far off if the moments are false.", "The lowest plasmon is taken as the first energy at which ε₁ rises through zero with an ε₂ under 2, or under 5 if that zero is sharp. The strongest peak of energy loss can lie far higher. Over 8 eV ε₁ often grazes zero, so the plasmon can be many eV wide, and another zero could have counted. Its energy hasn't been tested against measurement.", "The remaining notes are on the crystal's structure and ground state.", "r²SCAN can give a metal moments that are too large, or that the real one lacks, and can choose the wrong order.", "r²SCAN's large moments on Mn made several metals' volumes over 5% too large in our tests."], "structure": {"cell": {"a": 4.231, "c": 12.078}, "sites": [["Mn", "2a", 0, 0, 0], ["Mn", "4e", 0, 0, 0.2496], ["Rh", "8g", 0, 0.5, 0.1197], ["Si", "2b", 0, 0, 0.5]], "relaxed_in": "r²SCAN", "starting_structure": "a calculated one from the Alexandria database"}, "values": {"unscreened_plasma_energy_of_free_electrons_eV": 3.6, "least_unscreened_plasma_energy_over_polarisations_eV": 3.2, "polarisation_of_plasmon_and_onset": "across c", "lowest_plasmon_eV": 17.32, "interband_onset_eV": null, "reflectance_percent": {"450 nm": 46, "550 nm": 50, "633 nm": 54, "650 nm": 55}, "permittivity_at_633_nm": {"ε1": 0.2, "ε2": 20}, "interband_ε2": {"0.5 eV": 39, "0.75 eV": 30, "1 eV": 31, "1.25 eV": 29, "1.5 eV": 27, "2 eV": 19, "3 eV": 13, "5 eV": 10}, "colour_CIELAB": {"L*": 76, "a*": 1, "b*": 4, "C*": 4}, "sunlight_absorbed_by_an_opaque_piece_percent": 45, "daylight_through_a_10_nm_film_percent": 25, "width_of_hyperbolic_range_eV": 0.0, "absorption_of_a_small_sphere_in_water_um2_per_um3": {"400 to 700 nm": 15, "700 to 1350 nm": 4.8}, "mean_interband_ε2_from_800_to_2500_nm": 30}, "ground_state": {"method": "r²SCAN", "program": "dft", "energy_above_hull_meV_per_atom": 0, "magnetic_order": "ferromagnetic"}, "notes_on_the_results": {"notes": ["The free electrons' plasma energy is 3.60 eV (3.8 across c and 3.2 along c). The plasmon is given for light polarised across c, where the crystal conducts best. That polarisation's ε₁ first rises through zero at 0.87 eV, but with an ε₂ of 35 that is too damped to count as a plasmon. The lowest zero that is sharp, or has little loss, is the plasmon at 17.32 eV.", "Up to 8 eV, the mean ε₂ of the transitions between bands has a local peak of 16 at 4.1 eV. For light polarised across c, the ε₂ of the transitions between bands is already over 1 at 0.3 eV, the lowest energy that is looked at, so no onset is given. A clear window, in which it stays under 1 just above the plasmon, is looked for only where the plasmon lies under 5 eV.", "At 633 nm, by axis, ε is 0.47 + 21i across c and −0.32 + 20i along c.", "The absorption of a small sphere of it in water has no strong, clear peak between 0.5 and 5 eV, but rises to 53 μm² per μm³ by 5 eV. The sphere's plasmon needs ε₁ near −3.5 and a small ε₂.", "From 1.75 eV to 1.98 eV, ε₁ is negative for one polarisation and positive for another, and that is the widest of several such stretches. But to count as hyperbolic it has to be larger in size than ε₂ in both, and no such range is 0.05 eV wide. Within that stretch it comes nearest at 1.85 eV, where ε is 0.90 + 23i across c and −0.86 + 22i along c."]}, "run_times": {"this_property": ["r²SCAN single point with independent-particle optics (8 atoms, 800 k-points, 400-point k-mesh for the optics, 136 bands, k·p interpolation between the k-points, spin-polarised): 2.4 min on 4 vCPUs (AMD EPYC)."]}}